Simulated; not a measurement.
{"formula": "Cu3SbSe3", "space_group": "Pnma", "property": "relaxed structure and ground state", "method": {"name": "revPBE", "program": "dft", "in_general": "The crystal is relaxed with density functional theory in a plane-wave PAW code, using revPBE, a GGA functional, with spin. DFT starts from a learned potential's guess (PET-MAD or PET-OMat) where that lies near the starting structure, and from the starting structure too where the guess goes far. A few collinear magnetic orders are tried wherever a moment survives, and the relaxation keeps the starting symmetry unless such an order lowers it. All this is at 0 K, for perfectly ordered crystals, without zero-point energy, spin–orbit coupling, a Hubbard U or long-range dispersion forces."}, "values": {"volume_Å3_per_atom": 22.01, "density_g_per_cm3": 5.92, "formation_energy_eV_per_atom": -0.101, "band_gap_eV": 0.57, "least_direct_gap_eV": 0.71, "magnetic_order": "none"}, "structure": {"cell": {"a": 8.164, "b": 10.719, "c": 7.043}, "sites": [["Cu", "4c", 0.2076, 0.25, 0.0521], ["Cu", "8d", 0.1085, 0.0495, 0.2335], ["Sb", "4c", 0.2413, 0.25, 0.6134], ["Se", "4c", 0.0075, 0.25, 0.3522], ["Se", "8d", 0.1522, 0.0619, 0.8433]], "relaxed_in": "revPBE", "starting_structure": "a measured one from the Crystallography Open Database", "before_relaxation": {"space_group": "Pnma", "cell": {"a": 7.986, "b": 10.614, "c": 6.837}, "sites": [["Cu", "4c", 0.1912, 0.25, 0.0691], ["Cu", "8d", 0.0913, 0.0427, 0.2554], ["Sb", "4c", 0.2511, 0.25, 0.6115], ["Se", "4c", 0.006, 0.25, 0.3643], ["Se", "8d", 0.1611, 0.0658, 0.8447]]}}, "measured": ["Measured at an unlisted temperature: a = 7.986 Å, b = 10.614 Å and c = 6.837 Å (Pfitzner, Zeitschrift für anorganische und allgemeine Chemie 621, 685, 1995; COD 1536567). The relaxed volume is 6.3% larger. In the measured cell, the relaxed fractional coordinates put every atom within 0.22 Å of its measured place."], "notes_on_the_results": {"notes": ["Relaxed Cu₃SbSe₃: space group Pnma, 28 atoms in the primitive cell, 22.01 Å³ per atom, 5.92 g/cm³", "Neighbours: Cu1 has 4 Se (3 at 2.54 and 1 at 2.67 Å), 2 Cu at 2.63 Å and 1 Sb at 3.10 Å [CuSe₄ tetrahedron, angles 105 to 112°]. Cu2 has 4 Se at 2.42 to 2.77 Å and 1 Cu at 2.63 Å [CuSe₄, with angles of 85 to 127°]. Sb has 3 Se (1 at 2.65 and 2 at 2.69 Å) and 1 Cu at 3.10 Å [SbSe₃, with angles of 97 and 103°]. Se1 has 4 Cu (2 at 2.45, 1 at 2.54 and 1 at 2.67 Å) and 1 Sb at 2.65 Å. Se2 has 4 Cu at 2.42 to 2.77 Å and 1 Sb at 2.69 Å.", "DFT ends in this structure both from the starting structure and from a learned potential's guess.", "Formation energy: −0.101 eV per atom, from fcc Cu (space group Fm-3m), rhombohedral Sb (space group R-3m) and trigonal Se (space group P3_121).", "Magnetism: no moments survive from a start with parallel spins.", "Band gap (revPBE): 0.57 eV, indirect, from Γ to a point near k = (0, 0.2, 0.26). At their nearest, the two edges' k-points lie 0.26 Å⁻¹ apart. The least direct gap is 0.71 eV, at a point near k = (0.16, 0, 0). Here k is in the reciprocal axes of the conventional cell."]}, "run_times": {"this_calculation": ["The learned potential PET-MAD, first guess at the structure, which DFT may not use (28 atoms): 16 s on 4 vCPUs (AMD EPYC).", "revPBE single point, 3 runs (28 atoms): from 39 s (72 k-points) to 42 s (24 k-points, spin-polarised) on 4 vCPUs (AMD EPYC), summing to 2.0 min.", "revPBE single point, 2 runs (28 atoms, 96 k-points): 17 to 28 s each on 16 vCPUs.", "revPBE relaxation, 2 runs (28 atoms): 25 s (36 k-points, 10 steps) and 66 s (24 k-points, 8 steps) on 16 vCPUs (AMD EPYC).", "revPBE single point with band energies, 3 runs (28 atoms, 36 k-points): from 14 s (bands at 20 k-points) to 26 s (bands at 73 k-points) on 16 vCPUs (AMD EPYC), summing to 58 s.", "Together these used 61 vCPU-minutes."]}}